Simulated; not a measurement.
{"material": "amorphous Al₀.₉Sr₀.₁O₀.₈₈N₀.₃₈ on GaN", "family": "amorphous insulators on GaN and silicon carbide", "design": {"channel": "GaN", "host": "Al", "guest": "Sr", "share": 0.1, "nitrogen": 0.3}, "what": "one periodic stack of amorphous Al₀.₉Sr₀.₁O₀.₈₈N₀.₃₈ and GaN(0001), with two interfaces", "formula": "Al53Ga120Sr6H18N145O57", "method": "Quenched from the melt with the learned potential PET-MAD, and partly relaxed in r²SCAN with the channel's inner planes held. The barriers use this stack's line-up, HSE06 edges for the channel, and dielectric-dependent PBE0 edges for the vibrating glass. The channel is two mirrored halves, whose backs are capped with hydrogen and face each other across a gap.", "check_against_measurements": {"summary": "Barriers for holes were compared with 18 photoemission values from three groups, mostly of simple oxides on GaN. A change of insulator within one group's values was 0.63 eV off, against 1.03 eV for predicting no change, but among the metal oxides alone it was hardly better than predicting no change. Barriers for electrons failed the same check (1.6 eV off, no better than no change), and oxynitrides, the interface's own dipole and the other properties are unchecked.", "properties": {"barrier for holes": {"bar": "missed, with an error in a change of 0.63 eV, where 0.5 was allowed and predicting no change gives 1.03", "least_change_taken_as_resolved": "0.65 eV"}}, "failed": {"barrier for electrons": "an error in a change of 1.63 eV, against a bar of 0.50 and 1.60 for predicting no change"}}, "known_limit": "Against 12 measured cases on GaN and SiC, ten of this method's conduction edges were within about 0.8 eV, as often high as low. MgO's was about 3 eV too low, and that of an oxide of Al and Ti 1.5 eV too high. So a change in the barrier for electrons between insulators was no better than predicting none.", "caveats": ["By our own rule, a cell is partly crystallised if its cations' strongest Bragg peak is over half a perfect crystal's. Glassy ones have 0.15 to 0.4 of it, and some lie between.", "The hybrid's gaps of these glasses can miss those of real films by about 2 eV either way. Silica's is 9.9 eV against a measured 8.9 (Afanas'ev and Stesmans, 2000), and MgO's barriers on GaN are 2.3 eV for holes and 0.1 for electrons, against a measured 1.2 and 2.8 (Supardan and colleagues, 2019)."], "against_photoemission": "This very pair wasn't compared. In the check's Al₂O₃ on GaN, the insulator's conduction edge over the channel's valence edge is 0.13 eV above the median of 3 series of measurements (whose values span 0.8 eV), and the barrier for holes is within 0.1 eV of the median of 2 series of measurements (whose values span 0.8 eV). Nitrogen moves the valence edge, and this design may miss by another amount.", "quench_ps": 13.8, "partly_crystallised": false, "strongest_bragg_peak_of_the_cations": 0.19, "barriers_ev": {"electrons": 2.184, "holes": -0.263}, "r2scan_gap_at_one_k_point_ev": 1.254, "largest_force_left_ev_angstrom": 0.163, "structure_from_learned_potential": {"lattice_angstrom": [[9.567, 5.524, 0.0], [-9.567, 5.524, 0.0], [0.0, 0.0, 47.961]], "sites_fractional": [["Ga", 0.9971, 0.5044, 0.5824], ["Ga", 0.1647, 0.838, 0.5833], ["Ga", 0.9958, 0.0118, 0.5842], ["Ga", 0.1628, 0.3421, 0.586], ["Ga", 0.3341, 0.6707, 0.5835], ["Ga", 0.328, 0.1707, 0.5836], ["Ga", 0.4957, 0.5058, 0.5846], ["Ga", 0.6658, 0.8369, 0.5874], ["Ga", 0.491, 0.9979, 0.5905], ["Ga", 0.6608, 0.3362, 0.5841], ["Ga", 0.8261, 0.6702, 0.5806], ["Ga", 0.8297, 0.1723, 0.5846], ["N", 0.1665, 0.6698, 0.5712], ["N", 0.3337, 0.0052, 0.5721], ["N", 0.1623, 0.1744, 0.5716], ["N", 0.3273, 0.5035, 0.5709], ["N", 0.4994, 0.8386, 0.5728], ["N", 0.4945, 0.3365, 0.5704], ["N", 0.6614, 0.6724, 0.5707], ["N", 0.8284, 0.005, 0.5717], ["N", 0.6582, 0.1641, 0.5736], ["N", 0.8309, 0.5045, 0.5702], ["N", 0.9962, 0.8422, 0.5713], ["N", 0.9957, 0.3364, 0.5711], ["Ga", 0.1673, 0.6669, 0.5303], ["Ga", 0.3353, 0.0014, 0.5312], ["Ga", 0.1663, 0.1679, 0.5307], ["Ga", 0.3324, 0.5, 0.5305], ["Ga", 0.5007, 0.8351, 0.5317], ["Ga", 0.4994, 0.3339, 0.5305], ["Ga", 0.6648, 0.6675, 0.5303], ["Ga", 0.8321, 0.0, 0.5309], ["Ga", 0.6646, 0.1651, 0.5318], ["Ga", 0.8327, 0.4997, 0.5299], ["Ga", 0.0003, 0.8352, 0.5303], ["Ga", 0.9998, 0.3329, 0.5305], ["N", 0.0, 0.5, 0.5175], ["N", 0.1667, 0.8333, 0.5175], ["N", 0.0, 0.0, 0.5175], ["N", 0.1667, 0.3333, 0.5175], ["N", 0.3333, 0.6667, 0.5175], ["N", 0.3333, 0.1667, 0.5175], ["N", 0.5, 0.5, 0.5175], ["N", 0.6667, 0.8333, 0.5175], ["N", 0.5, 0.0, 0.5175], ["N", 0.6667, 0.3333, 0.5175], ["N", 0.8333, 0.6667, 0.5175], ["N", 0.8333, 0.1667, 0.5175], ["Ga", 0.0, 0.5, 0.4767], ["Ga", 0.1667, 0.8333, 0.4767], ["Ga", 0.0, 0.0, 0.4767], ["Ga", 0.1667, 0.3333, 0.4767], ["Ga", 0.3333, 0.6667, 0.4767], ["Ga", 0.3333, 0.1667, 0.4767], ["Ga", 0.5, 0.5, 0.4767], ["Ga", 0.6667, 0.8333, 0.4767], ["Ga", 0.5, 0.0, 0.4767], ["Ga", 0.6667, 0.3333, 0.4767], ["Ga", 0.8333, 0.6667, 0.4767], ["Ga", 0.8333, 0.1667, 0.4767], ["N", 0.1667, 0.6667, 0.4634], ["N", 0.3333, 1.0, 0.4634], ["N", 0.1667, 0.1667, 0.4634], ["N", 0.3333, 0.5, 0.4634], ["N", 0.5, 0.8333, 0.4634], ["N", 0.5, 0.3333, 0.4634], ["N", 0.6667, 0.6667, 0.4634], ["N", 0.8333, 1.0, 0.4634], ["N", 0.6667, 0.1667, 0.4634], ["N", 0.8333, 0.5, 0.4634], ["N", 0.0, 0.8333, 0.4634], ["N", 1.0, 0.3333, 0.4634], ["Ga", 0.1667, 0.6667, 0.4226], ["Ga", 0.3333, 1.0, 0.4226], ["Ga", 0.1667, 0.1667, 0.4226], ["Ga", 0.3333, 0.5, 0.4226], ["Ga", 0.5, 0.8333, 0.4226], ["Ga", 0.5, 0.3333, 0.4226], ["Ga", 0.6667, 0.6667, 0.4226], ["Ga", 0.8333, 1.0, 0.4226], ["Ga", 0.6667, 0.1667, 0.4226], ["Ga", 0.8333, 0.5, 0.4226], ["Ga", 0.0, 0.8333, 0.4226], ["Ga", 1.0, 0.3333, 0.4226], ["N", 0.0, 0.5, 0.4092], ["N", 0.1667, 0.8333, 0.4092], ["N", 0.0, 0.0, 0.4092], ["N", 0.1667, 0.3333, 0.4092], ["N", 0.3333, 0.6667, 0.4092], ["N", 0.3333, 0.1667, 0.4092], ["N", 0.5, 0.5, 0.4092], ["N", 0.6667, 0.8333, 0.4092], ["N", 0.5, 0.0, 0.4092], ["N", 0.6667, 0.3333, 0.4092], ["N", 0.8333, 0.6667, 0.4092], ["N", 0.8333, 0.1667, 0.4092], ["Ga", 0.0, 0.5, 0.3684], ["Ga", 0.1667, 0.8333, 0.3684], ["Ga", 0.0, 0.0, 0.3684], ["Ga", 0.1667, 0.3333, 0.3684], ["Ga", 0.3333, 0.6667, 0.3684], ["Ga", 0.3333, 0.1667, 0.3684], ["Ga", 0.5, 0.5, 0.3684], ["Ga", 0.6667, 0.8333, 0.3684], ["Ga", 0.5, 0.0, 0.3684], ["Ga", 0.6667, 0.3333, 0.3684], ["Ga", 0.8333, 0.6667, 0.3684], ["Ga", 0.8333, 0.1667, 0.3684], ["N", 0.1667, 0.6667, 0.3551], ["N", 0.3333, 1.0, 0.3551], ["N", 0.1667, 0.1667, 0.3551], ["N", 0.3333, 0.5, 0.3551], ["N", 0.5, 0.8333, 0.3551], ["N", 0.5, 0.3333, 0.3551], ["N", 0.6667, 0.6667, 0.3551], ["N", 0.8333, 1.0, 0.3551], ["N", 0.6667, 0.1667, 0.3551], ["N", 0.8333, 0.5, 0.3551], ["N", 0.0, 0.8333, 0.3551], ["N", 1.0, 0.3333, 0.3551], ["H", 0.3333, 1.0, 0.3338], ["H", 0.1667, 0.1667, 0.3338], ["H", 0.3333, 0.5, 0.3338], ["H", 0.5, 0.8333, 0.3338], ["H", 0.6667, 0.6667, 0.3338], ["H", 0.6667, 0.1667, 0.3338], ["H", 0.8333, 0.5, 0.3338], ["H", 0.0, 0.8333, 0.3338], ["H", 1.0, 0.3333, 0.3338], ["Ga", 0.0122, 0.5005, 0.0028], ["Ga", 0.1736, 0.8307, 0.0024], ["Ga", 0.0077, 0.996, 0.0], ["Ga", 0.1784, 0.331, 0.9972], ["Ga", 0.3466, 0.6666, 0.0041], ["Ga", 0.3359, 0.1619, 0.0008], ["Ga", 0.5061, 0.4984, 0.9984], ["Ga", 0.6755, 0.8329, 0.001], ["Ga", 0.5048, 0.0026, 0.9968], ["Ga", 0.674, 0.328, 0.9972], ["Ga", 0.8352, 0.6586, 0.0009], ["Ga", 0.8414, 0.1693, 0.0002], ["N", 0.1777, 0.6682, 0.0151], ["N", 0.339, 0.9975, 0.014], ["N", 0.1692, 0.1632, 0.0135], ["N", 0.3404, 0.4958, 0.0138], ["N", 0.512, 0.8406, 0.0132], ["N", 0.5073, 0.3318, 0.0123], ["N", 0.6706, 0.6637, 0.0139], ["N", 0.8421, 0.0009, 0.0121], ["N", 0.6725, 0.1647, 0.0127], ["N", 0.8395, 0.4947, 0.0128], ["N", 0.0028, 0.8271, 0.0136], ["N", 0.0108, 0.3316, 0.0136], ["Ga", 0.1679, 0.6671, 0.0554], ["Ga", 0.335, 0.0003, 0.0543], ["Ga", 0.167, 0.1668, 0.054], ["Ga", 0.3338, 0.4978, 0.0543], ["Ga", 0.5024, 0.8363, 0.0542], ["Ga", 0.5015, 0.3336, 0.0533], ["Ga", 0.6662, 0.6655, 0.0543], ["Ga", 0.8348, 0.0006, 0.0539], ["Ga", 0.6669, 0.1666, 0.0534], ["Ga", 0.833, 0.4984, 0.054], ["Ga", 0.0, 0.8326, 0.0544], ["Ga", 0.002, 0.3325, 0.0541], ["N", 0.0, 0.5, 0.0675], ["N", 0.1667, 0.8333, 0.0675], ["N", 0.0, 0.0, 0.0675], ["N", 0.1667, 0.3333, 0.0675], ["N", 0.3333, 0.6667, 0.0675], ["N", 0.3333, 0.1667, 0.0675], ["N", 0.5, 0.5, 0.0675], ["N", 0.6667, 0.8333, 0.0675], ["N", 0.5, 0.0, 0.0675], ["N", 0.6667, 0.3333, 0.0675], ["N", 0.8333, 0.6667, 0.0675], ["N", 0.8333, 0.1667, 0.0675], ["Ga", 0.0, 0.5, 0.1083], ["Ga", 0.1667, 0.8333, 0.1083], ["Ga", 0.0, 0.0, 0.1083], ["Ga", 0.1667, 0.3333, 0.1083], ["Ga", 0.3333, 0.6667, 0.1083], ["Ga", 0.3333, 0.1667, 0.1083], ["Ga", 0.5, 0.5, 0.1083], ["Ga", 0.6667, 0.8333, 0.1083], ["Ga", 0.5, 0.0, 0.1083], ["Ga", 0.6667, 0.3333, 0.1083], ["Ga", 0.8333, 0.6667, 0.1083], ["Ga", 0.8333, 0.1667, 0.1083], ["N", 0.1667, 0.6667, 0.1217], ["N", 0.3333, 1.0, 0.1217], ["N", 0.1667, 0.1667, 0.1217], ["N", 0.3333, 0.5, 0.1217], ["N", 0.5, 0.8333, 0.1217], ["N", 0.5, 0.3333, 0.1217], ["N", 0.6667, 0.6667, 0.1217], ["N", 0.8333, 1.0, 0.1217], ["N", 0.6667, 0.1667, 0.1217], ["N", 0.8333, 0.5, 0.1217], ["N", 0.0, 0.8333, 0.1217], ["N", 1.0, 0.3333, 0.1217], ["Ga", 0.1667, 0.6667, 0.1625], ["Ga", 0.3333, 1.0, 0.1625], ["Ga", 0.1667, 0.1667, 0.1625], ["Ga", 0.3333, 0.5, 0.1625], ["Ga", 0.5, 0.8333, 0.1625], ["Ga", 0.5, 0.3333, 0.1625], ["Ga", 0.6667, 0.6667, 0.1625], ["Ga", 0.8333, 1.0, 0.1625], ["Ga", 0.6667, 0.1667, 0.1625], ["Ga", 0.8333, 0.5, 0.1625], ["Ga", 0.0, 0.8333, 0.1625], ["Ga", 1.0, 0.3333, 0.1625], ["N", 0.0, 0.5, 0.1758], ["N", 0.1667, 0.8333, 0.1758], ["N", 0.0, 0.0, 0.1758], ["N", 0.1667, 0.3333, 0.1758], ["N", 0.3333, 0.6667, 0.1758], ["N", 0.3333, 0.1667, 0.1758], ["N", 0.5, 0.5, 0.1758], ["N", 0.6667, 0.8333, 0.1758], ["N", 0.5, 0.0, 0.1758], ["N", 0.6667, 0.3333, 0.1758], ["N", 0.8333, 0.6667, 0.1758], ["N", 0.8333, 0.1667, 0.1758], ["Ga", 0.0, 0.5, 0.2166], ["Ga", 0.1667, 0.8333, 0.2166], ["Ga", 0.0, 0.0, 0.2166], ["Ga", 0.1667, 0.3333, 0.2166], ["Ga", 0.3333, 0.6667, 0.2166], ["Ga", 0.3333, 0.1667, 0.2166], ["Ga", 0.5, 0.5, 0.2166], ["Ga", 0.6667, 0.8333, 0.2166], ["Ga", 0.5, 0.0, 0.2166], ["Ga", 0.6667, 0.3333, 0.2166], ["Ga", 0.8333, 0.6667, 0.2166], ["Ga", 0.8333, 0.1667, 0.2166], ["N", 0.1667, 0.6667, 0.23], ["N", 0.3333, 1.0, 0.23], ["N", 0.1667, 0.1667, 0.23], ["N", 0.3333, 0.5, 0.23], ["N", 0.5, 0.8333, 0.23], ["N", 0.5, 0.3333, 0.23], ["N", 0.6667, 0.6667, 0.23], ["N", 0.8333, 1.0, 0.23], ["N", 0.6667, 0.1667, 0.23], ["N", 0.8333, 0.5, 0.23], ["N", 0.0, 0.8333, 0.23], ["N", 1.0, 0.3333, 0.23], ["H", 0.3333, 1.0, 0.2512], ["H", 0.1667, 0.1667, 0.2512], ["H", 0.3333, 0.5, 0.2512], ["H", 0.5, 0.8333, 0.2512], ["H", 0.6667, 0.6667, 0.2512], ["H", 0.6667, 0.1667, 0.2512], ["H", 0.8333, 0.5, 0.2512], ["H", 0.0, 0.8333, 0.2512], ["H", 1.0, 0.3333, 0.2512], ["Al", 0.6638, 0.4854, 0.9447], ["O", 0.9223, 0.8218, 0.8061], ["N", 0.3172, 0.8722, 0.8767], ["O", 0.406, 0.1798, 0.8671], ["O", 0.3424, 0.676, 0.6263], ["Al", 0.3808, 0.7377, 0.8958], ["N", 0.7264, 0.0832, 0.7329], ["O", 0.1779, 0.2003, 0.6735], ["N", 0.6757, 0.8873, 0.7869], ["O", 0.0028, 0.4271, 0.7692], ["Al", 0.9417, 0.8242, 0.8423], ["Al", 0.8388, 0.3443, 0.7878], ["Al", 0.3622, 0.1181, 0.7908], ["O", 0.5237, 0.4419, 0.7614], ["O", 0.3986, 0.3094, 0.7154], ["N", 0.1541, 0.3505, 0.6269], ["O", 0.7681, 0.7151, 0.7595], ["O", 0.0058, 0.9446, 0.9608], ["Al", 0.214, 0.6759, 0.9524], ["N", 0.6246, 0.5946, 0.8109], ["Al", 0.0391, 0.352, 0.9505], ["N", 0.4523, 0.1481, 0.7521], ["O", 0.7729, 0.811, 0.8518], ["O", 0.9701, 0.1388, 0.767], ["Sr", 0.6581, 0.1963, 0.6573], ["O", 0.8455, 0.6822, 0.6207], ["O", 0.8989, 0.3981, 0.822], ["Al", 0.4872, 0.1767, 0.9462], ["O", 0.8544, 0.1823, 0.6249], ["O", 0.5112, 0.2705, 0.8092], ["Al", 0.6177, 0.6054, 0.7417], ["Al", 0.309, 0.5344, 0.7483], ["O", 0.7386, 0.1544, 0.7906], ["Sr", 0.9691, 0.6869, 0.7695], ["Al", 0.6125, 0.4416, 0.7929], ["N", 0.6694, 0.3252, 0.9564], ["Al", 0.8664, 0.4658, 0.6933], ["N", 0.5971, 0.0465, 0.8467], ["O", 0.995, 0.6583, 0.9053], ["Sr", 0.7336, 0.9235, 0.8887], ["N", 0.8534, 0.6336, 0.8567], ["Al", 0.8398, 0.8068, 0.9481], ["O", 0.7017, 0.5013, 0.9089], ["N", 0.1292, 0.362, 0.8147], ["O", 0.5379, 0.4899, 0.8661], ["Al", 0.1629, 0.6821, 0.7061], ["Al", 0.6312, 0.9953, 0.8117], ["Al", 0.6828, 0.6218, 0.847], ["Al", 0.6129, 0.1719, 0.73], ["N", 0.4901, 0.6664, 0.7388], ["O", 0.687, 0.8096, 0.9618], ["O", 0.8258, 0.5495, 0.667], ["Al", 0.1723, 0.7914, 0.9015], ["O", 0.2216, 0.9292, 0.7752], ["Al", 0.3296, 0.5069, 0.6392], ["O", 0.1513, 0.6803, 0.8029], ["O", 0.763, 0.4445, 0.7805], ["Al", 0.9941, 0.3311, 0.8416], ["N", 0.6598, 0.3641, 0.6222], ["O", 0.1965, 0.9572, 0.9127], ["Al", 0.0373, 0.5214, 0.9016], ["N", 0.1432, 0.8239, 0.6219], ["Al", 0.2625, 0.0126, 0.874], ["N", 0.3181, 0.1484, 0.9614], ["Al", 0.6652, 0.9868, 0.7003], ["Al", 0.8528, 0.4697, 0.8509], ["N", 0.6809, 0.8551, 0.6268], ["Al", 0.489, 0.7699, 0.7727], ["Sr", 0.3849, 0.5213, 0.8329], ["O", 0.0988, 0.9363, 0.8587], ["O", 0.4561, 0.2877, 0.9193], ["O", 0.5047, 0.0361, 0.9593], ["O", 0.9926, 0.5927, 0.715], ["Al", 0.3745, 0.2839, 0.7512], ["O", 0.2704, 0.8618, 0.717], ["Al", 0.579, 0.3879, 0.7027], ["Al", 0.9995, 0.8456, 0.6268], ["Sr", 0.6593, 0.647, 0.6607], ["O", 0.0723, 0.5174, 0.9658], ["N", 0.5148, 0.8201, 0.6829], ["Al", 0.161, 0.1828, 0.6379], ["Al", 0.3932, 0.8932, 0.6893], ["O", 0.4373, 0.7238, 0.8627], ["Al", 0.3456, 0.3221, 0.9461], ["O", 0.183, 0.8201, 0.9623], ["N", 0.3682, 0.5119, 0.6763], ["Al", 0.2758, 0.8026, 0.6367], ["N", 0.2145, 0.6527, 0.9149], ["Al", 0.1763, 0.9753, 0.9484], ["O", 0.5323, 0.0552, 0.6979], ["Al", 0.4329, 0.8732, 0.8494], ["Al", 0.2975, 0.848, 0.7977], ["Al", 0.4206, 0.6491, 0.7019], ["O", 0.8805, 0.1876, 0.8616], ["O", 0.6427, 0.5657, 0.7078], ["O", 0.8369, 0.7966, 0.9123], ["O", 0.265, 0.2022, 0.782], ["Al", 0.751, 0.7662, 0.7939], ["O", 0.94, 0.371, 0.6736], ["Al", 0.7231, 0.1832, 0.8718], ["Al", 0.8318, 0.0174, 0.6396], ["O", 0.8679, 0.2117, 0.962], ["Al", 0.1359, 0.5175, 0.7953], ["O", 0.6939, 0.141, 0.9078], ["O", 0.2399, 0.7555, 0.6721], ["O", 0.0105, 0.4712, 0.8667], ["O", 0.3216, 0.1994, 0.6225], ["Al", 0.5245, 0.8364, 0.6425], ["N", 0.5054, 0.5019, 0.9572], ["O", 0.3697, 0.6854, 0.9652], ["O", 0.4071, 0.8664, 0.7643], ["N", 0.6804, 0.3218, 0.8626], ["O", 0.966, 0.4814, 0.6214], ["Al", 0.3379, 0.9594, 0.7477], ["O", 0.9465, 0.3712, 0.9217], ["N", 0.4786, 0.5027, 0.6231], ["Al", 0.7873, 0.0534, 0.7666], ["O", 0.4939, 0.3401, 0.6687], ["O", 0.7917, 0.0429, 0.6739], ["N", 0.4599, 0.9546, 0.6313], ["Al", 0.5539, 0.3591, 0.8849], ["Al", 0.5206, 0.1782, 0.84], ["O", 0.2433, 0.5893, 0.7188], ["O", 0.225, 0.353, 0.7503], ["O", 0.3201, 0.5965, 0.7823], ["Al", 0.7708, 0.2499, 0.9364], ["Al", 0.8281, 0.515, 0.6322], ["N", 0.1863, 0.3288, 0.9567], ["O", 0.4452, 0.836, 0.8132], ["Al", 0.3363, 0.337, 0.6842], ["Sr", 0.9971, 0.284, 0.7226], ["O", 0.5169, 0.749, 0.9159], ["Al", 0.4917, 0.3496, 0.6322], ["Al", 0.5136, 0.6784, 0.9481], ["O", 0.8094, 0.6428, 0.9616], ["N", 0.9968, 0.0116, 0.627], ["Al", 0.9919, 0.3525, 0.6398], ["Al", 0.8414, 0.6567, 0.895], ["O", 0.3653, 0.0139, 0.8191], ["Al", 0.1305, 0.2523, 0.783], ["N", 0.7028, 0.3306, 0.7087]]}, "structure_after_r2scan": {"lattice_angstrom": [[9.567, 5.524, 0.0], [-9.567, 5.524, 0.0], [0.0, 0.0, 47.961]], "sites_fractional": [["Ga", 0.9969, 0.5029, 0.5828], ["Ga", 0.1639, 0.8367, 0.5837], ["Ga", 0.9952, 0.009, 0.5846], ["Ga", 0.1623, 0.3407, 0.5862], ["Ga", 0.3341, 0.6692, 0.5841], ["Ga", 0.3282, 0.1695, 0.5837], ["Ga", 0.4955, 0.5045, 0.5851], ["Ga", 0.6654, 0.8352, 0.5876], ["Ga", 0.4907, 0.9954, 0.5908], ["Ga", 0.6605, 0.3348, 0.5846], ["Ga", 0.8262, 0.669, 0.5811], ["Ga", 0.8296, 0.1708, 0.5849], ["N", 0.1665, 0.6686, 0.5714], ["N", 0.3334, 0.004, 0.5722], ["N", 0.1619, 0.1726, 0.5717], ["N", 0.3271, 0.5022, 0.571], ["N", 0.499, 0.8366, 0.5728], ["N", 0.4944, 0.3354, 0.5705], ["N", 0.6615, 0.6707, 0.5709], ["N", 0.8285, 0.0038, 0.5718], ["N", 0.6585, 0.163, 0.5737], ["N", 0.8309, 0.5034, 0.5703], ["N", 0.9958, 0.8404, 0.5711], ["N", 0.9954, 0.3352, 0.5711], ["Ga", 0.1673, 0.6668, 0.5306], ["Ga", 0.3354, 0.0013, 0.5315], ["Ga", 0.1662, 0.1678, 0.5309], ["Ga", 0.3324, 0.5, 0.5308], ["Ga", 0.5007, 0.8348, 0.5318], ["Ga", 0.4994, 0.3339, 0.5307], ["Ga", 0.6648, 0.6674, 0.5306], ["Ga", 0.8322, 1.0, 0.5311], ["Ga", 0.6645, 0.1649, 0.5321], ["Ga", 0.8327, 0.4998, 0.5301], ["Ga", 0.0001, 0.835, 0.5304], ["Ga", 0.9998, 0.3329, 0.5307], ["N", 0.0, 0.5, 0.5175], ["N", 0.1667, 0.8333, 0.5175], ["N", 0.0, 0.0, 0.5175], ["N", 0.1667, 0.3333, 0.5175], ["N", 0.3333, 0.6667, 0.5175], ["N", 0.3333, 0.1667, 0.5175], ["N", 0.5, 0.5, 0.5175], ["N", 0.6667, 0.8333, 0.5175], ["N", 0.5, 0.0, 0.5175], ["N", 0.6667, 0.3333, 0.5175], ["N", 0.8333, 0.6667, 0.5175], ["N", 0.8333, 0.1667, 0.5175], ["Ga", 0.0, 0.5, 0.4767], ["Ga", 0.1667, 0.8333, 0.4767], ["Ga", 0.0, 0.0, 0.4767], ["Ga", 0.1667, 0.3333, 0.4767], ["Ga", 0.3333, 0.6667, 0.4767], ["Ga", 0.3333, 0.1667, 0.4767], ["Ga", 0.5, 0.5, 0.4767], ["Ga", 0.6667, 0.8333, 0.4767], ["Ga", 0.5, 0.0, 0.4767], ["Ga", 0.6667, 0.3333, 0.4767], ["Ga", 0.8333, 0.6667, 0.4767], ["Ga", 0.8333, 0.1667, 0.4767], ["N", 0.1667, 0.6667, 0.4634], ["N", 0.3333, 1.0, 0.4634], ["N", 0.1667, 0.1667, 0.4634], ["N", 0.3333, 0.5, 0.4634], ["N", 0.5, 0.8333, 0.4634], ["N", 0.5, 0.3333, 0.4634], ["N", 0.6667, 0.6667, 0.4634], ["N", 0.8333, 1.0, 0.4634], ["N", 0.6667, 0.1667, 0.4634], ["N", 0.8333, 0.5, 0.4634], ["N", 0.0, 0.8333, 0.4634], ["N", 1.0, 0.3333, 0.4634], ["Ga", 0.1667, 0.6667, 0.4226], ["Ga", 0.3333, 1.0, 0.4226], ["Ga", 0.1667, 0.1667, 0.4226], ["Ga", 0.3333, 0.5, 0.4226], ["Ga", 0.5, 0.8333, 0.4226], ["Ga", 0.5, 0.3333, 0.4226], ["Ga", 0.6667, 0.6667, 0.4226], ["Ga", 0.8333, 1.0, 0.4226], ["Ga", 0.6667, 0.1667, 0.4226], ["Ga", 0.8333, 0.5, 0.4226], ["Ga", 0.0, 0.8333, 0.4226], ["Ga", 1.0, 0.3333, 0.4226], ["N", 0.0, 0.5, 0.4092], ["N", 0.1667, 0.8333, 0.4092], ["N", 0.0, 0.0, 0.4092], ["N", 0.1667, 0.3333, 0.4092], ["N", 0.3333, 0.6667, 0.4092], ["N", 0.3333, 0.1667, 0.4092], ["N", 0.5, 0.5, 0.4092], ["N", 0.6667, 0.8333, 0.4092], ["N", 0.5, 0.0, 0.4092], ["N", 0.6667, 0.3333, 0.4092], ["N", 0.8333, 0.6667, 0.4092], ["N", 0.8333, 0.1667, 0.4092], ["Ga", 0.0, 0.5, 0.3684], ["Ga", 0.1667, 0.8333, 0.3684], ["Ga", 0.0, 0.0, 0.3684], ["Ga", 0.1667, 0.3333, 0.3684], ["Ga", 0.3333, 0.6667, 0.3684], ["Ga", 0.3333, 0.1667, 0.3684], ["Ga", 0.5, 0.5, 0.3684], ["Ga", 0.6667, 0.8333, 0.3684], ["Ga", 0.5, 0.0, 0.3684], ["Ga", 0.6667, 0.3333, 0.3684], ["Ga", 0.8333, 0.6667, 0.3684], ["Ga", 0.8333, 0.1667, 0.3684], ["N", 0.1667, 0.6667, 0.3551], ["N", 0.3333, 1.0, 0.3551], ["N", 0.1667, 0.1667, 0.3551], ["N", 0.3333, 0.5, 0.3551], ["N", 0.5, 0.8333, 0.3551], ["N", 0.5, 0.3333, 0.3551], ["N", 0.6667, 0.6667, 0.3551], ["N", 0.8333, 1.0, 0.3551], ["N", 0.6667, 0.1667, 0.3551], ["N", 0.8333, 0.5, 0.3551], ["N", 0.0, 0.8333, 0.3551], ["N", 1.0, 0.3333, 0.3551], ["H", 0.3333, 1.0, 0.3338], ["H", 0.1667, 0.1667, 0.3338], ["H", 0.3333, 0.5, 0.3338], ["H", 0.5, 0.8333, 0.3338], ["H", 0.6667, 0.6667, 0.3338], ["H", 0.6667, 0.1667, 0.3338], ["H", 0.8333, 0.5, 0.3338], ["H", 0.0, 0.8333, 0.3338], ["H", 1.0, 0.3333, 0.3338], ["Ga", 0.0106, 0.4995, 0.0028], ["Ga", 0.172, 0.8297, 0.0023], ["Ga", 0.006, 0.9952, 0.9998], ["Ga", 0.1764, 0.3298, 0.9971], ["Ga", 0.3444, 0.6655, 0.0038], ["Ga", 0.3342, 0.1606, 0.0006], ["Ga", 0.5044, 0.4976, 0.9982], ["Ga", 0.6733, 0.8315, 0.0008], ["Ga", 0.5028, 0.0016, 0.9969], ["Ga", 0.6716, 0.3266, 0.9972], ["Ga", 0.8336, 0.6577, 0.0008], ["Ga", 0.8394, 0.1686, 0.0003], ["N", 0.1761, 0.6674, 0.0151], ["N", 0.3373, 0.9964, 0.0141], ["N", 0.1676, 0.1619, 0.0135], ["N", 0.3388, 0.4951, 0.0137], ["N", 0.5103, 0.8393, 0.0131], ["N", 0.5055, 0.331, 0.0123], ["N", 0.6693, 0.6629, 0.0139], ["N", 0.8404, 0.9998, 0.012], ["N", 0.6709, 0.1638, 0.0129], ["N", 0.838, 0.4938, 0.0128], ["N", 0.0013, 0.8262, 0.0136], ["N", 0.0093, 0.3308, 0.0137], ["Ga", 0.1678, 0.6672, 0.0553], ["Ga", 0.3348, 0.0003, 0.0543], ["Ga", 0.1668, 0.1667, 0.0539], ["Ga", 0.3337, 0.4978, 0.0541], ["Ga", 0.5023, 0.8362, 0.054], ["Ga", 0.5013, 0.3336, 0.0532], ["Ga", 0.666, 0.6654, 0.0542], ["Ga", 0.8346, 0.0004, 0.0537], ["Ga", 0.6666, 0.1664, 0.0534], ["Ga", 0.8328, 0.4983, 0.0539], ["Ga", 0.9998, 0.8324, 0.0543], ["Ga", 0.0019, 0.3324, 0.054], ["N", 0.0, 0.5, 0.0675], ["N", 0.1667, 0.8333, 0.0675], ["N", 0.0, 0.0, 0.0675], ["N", 0.1667, 0.3333, 0.0675], ["N", 0.3333, 0.6667, 0.0675], ["N", 0.3333, 0.1667, 0.0675], ["N", 0.5, 0.5, 0.0675], ["N", 0.6667, 0.8333, 0.0675], ["N", 0.5, 0.0, 0.0675], ["N", 0.6667, 0.3333, 0.0675], ["N", 0.8333, 0.6667, 0.0675], ["N", 0.8333, 0.1667, 0.0675], ["Ga", 0.0, 0.5, 0.1083], ["Ga", 0.1667, 0.8333, 0.1083], ["Ga", 0.0, 0.0, 0.1083], ["Ga", 0.1667, 0.3333, 0.1083], ["Ga", 0.3333, 0.6667, 0.1083], ["Ga", 0.3333, 0.1667, 0.1083], ["Ga", 0.5, 0.5, 0.1083], ["Ga", 0.6667, 0.8333, 0.1083], ["Ga", 0.5, 0.0, 0.1083], ["Ga", 0.6667, 0.3333, 0.1083], ["Ga", 0.8333, 0.6667, 0.1083], ["Ga", 0.8333, 0.1667, 0.1083], ["N", 0.1667, 0.6667, 0.1217], ["N", 0.3333, 1.0, 0.1217], ["N", 0.1667, 0.1667, 0.1217], ["N", 0.3333, 0.5, 0.1217], ["N", 0.5, 0.8333, 0.1217], ["N", 0.5, 0.3333, 0.1217], ["N", 0.6667, 0.6667, 0.1217], ["N", 0.8333, 1.0, 0.1217], ["N", 0.6667, 0.1667, 0.1217], ["N", 0.8333, 0.5, 0.1217], ["N", 0.0, 0.8333, 0.1217], ["N", 1.0, 0.3333, 0.1217], ["Ga", 0.1667, 0.6667, 0.1625], ["Ga", 0.3333, 1.0, 0.1625], ["Ga", 0.1667, 0.1667, 0.1625], ["Ga", 0.3333, 0.5, 0.1625], ["Ga", 0.5, 0.8333, 0.1625], ["Ga", 0.5, 0.3333, 0.1625], ["Ga", 0.6667, 0.6667, 0.1625], ["Ga", 0.8333, 1.0, 0.1625], ["Ga", 0.6667, 0.1667, 0.1625], ["Ga", 0.8333, 0.5, 0.1625], ["Ga", 0.0, 0.8333, 0.1625], ["Ga", 1.0, 0.3333, 0.1625], ["N", 0.0, 0.5, 0.1758], ["N", 0.1667, 0.8333, 0.1758], ["N", 0.0, 0.0, 0.1758], ["N", 0.1667, 0.3333, 0.1758], ["N", 0.3333, 0.6667, 0.1758], ["N", 0.3333, 0.1667, 0.1758], ["N", 0.5, 0.5, 0.1758], ["N", 0.6667, 0.8333, 0.1758], ["N", 0.5, 0.0, 0.1758], ["N", 0.6667, 0.3333, 0.1758], ["N", 0.8333, 0.6667, 0.1758], ["N", 0.8333, 0.1667, 0.1758], ["Ga", 0.0, 0.5, 0.2166], ["Ga", 0.1667, 0.8333, 0.2166], ["Ga", 0.0, 0.0, 0.2166], ["Ga", 0.1667, 0.3333, 0.2166], ["Ga", 0.3333, 0.6667, 0.2166], ["Ga", 0.3333, 0.1667, 0.2166], ["Ga", 0.5, 0.5, 0.2166], ["Ga", 0.6667, 0.8333, 0.2166], ["Ga", 0.5, 0.0, 0.2166], ["Ga", 0.6667, 0.3333, 0.2166], ["Ga", 0.8333, 0.6667, 0.2166], ["Ga", 0.8333, 0.1667, 0.2166], ["N", 0.1667, 0.6667, 0.23], ["N", 0.3333, 1.0, 0.23], ["N", 0.1667, 0.1667, 0.23], ["N", 0.3333, 0.5, 0.23], ["N", 0.5, 0.8333, 0.23], ["N", 0.5, 0.3333, 0.23], ["N", 0.6667, 0.6667, 0.23], ["N", 0.8333, 1.0, 0.23], ["N", 0.6667, 0.1667, 0.23], ["N", 0.8333, 0.5, 0.23], ["N", 0.0, 0.8333, 0.23], ["N", 1.0, 0.3333, 0.23], ["H", 0.3333, 1.0, 0.2512], ["H", 0.1667, 0.1667, 0.2512], ["H", 0.3333, 0.5, 0.2512], ["H", 0.5, 0.8333, 0.2512], ["H", 0.6667, 0.6667, 0.2512], ["H", 0.6667, 0.1667, 0.2512], ["H", 0.8333, 0.5, 0.2512], ["H", 0.0, 0.8333, 0.2512], ["H", 1.0, 0.3333, 0.2512], ["Al", 0.6596, 0.4829, 0.9444], ["O", 0.9164, 0.8209, 0.8065], ["N", 0.3124, 0.8695, 0.877], ["O", 0.4012, 0.1766, 0.8674], ["O", 0.341, 0.6734, 0.6263], ["Al", 0.3766, 0.7401, 0.8953], ["N", 0.7228, 0.081, 0.7332], ["O", 0.1781, 0.1956, 0.6734], ["N", 0.6712, 0.8862, 0.7873], ["O", 0.9969, 0.4245, 0.7693], ["Al", 0.9357, 0.8209, 0.8425], ["Al", 0.8336, 0.3426, 0.7881], ["Al", 0.3577, 0.1141, 0.7911], ["O", 0.519, 0.4382, 0.7615], ["O", 0.3938, 0.3054, 0.7158], ["N", 0.1527, 0.348, 0.627], ["O", 0.764, 0.7146, 0.7594], ["O", 0.002, 0.942, 0.961], ["Al", 0.2112, 0.675, 0.952], ["N", 0.6182, 0.5921, 0.8109], ["Al", 0.0367, 0.3514, 0.9504], ["N", 0.448, 0.1449, 0.7525], ["O", 0.7679, 0.8066, 0.8524], ["O", 0.9665, 0.1369, 0.7674], ["Sr", 0.6561, 0.1937, 0.6586], ["O", 0.8459, 0.6805, 0.6209], ["O", 0.8934, 0.3942, 0.8223], ["Al", 0.4843, 0.1741, 0.9458], ["O", 0.8539, 0.18, 0.6249], ["O", 0.5061, 0.2669, 0.8094], ["Al", 0.6125, 0.6026, 0.7423], ["Al", 0.3055, 0.532, 0.7488], ["O", 0.7331, 0.1527, 0.7906], ["Sr", 0.9652, 0.6878, 0.7703], ["Al", 0.6069, 0.4385, 0.7932], ["N", 0.6657, 0.3236, 0.9566], ["Al", 0.8624, 0.4635, 0.6938], ["N", 0.5923, 0.0453, 0.8467], ["O", 0.9901, 0.6562, 0.9057], ["Sr", 0.7283, 0.9212, 0.8879], ["N", 0.8484, 0.6303, 0.8567], ["Al", 0.8356, 0.8044, 0.9479], ["O", 0.6983, 0.499, 0.909], ["N", 0.1246, 0.3595, 0.815], ["O", 0.5333, 0.4895, 0.8668], ["Al", 0.1589, 0.6781, 0.7065], ["Al", 0.6264, 0.994, 0.8118], ["Al", 0.6769, 0.6182, 0.8469], ["Al", 0.6084, 0.1679, 0.7304], ["N", 0.4859, 0.6645, 0.7391], ["O", 0.6834, 0.8074, 0.9618], ["O", 0.8247, 0.5488, 0.6673], ["Al", 0.1669, 0.7889, 0.9012], ["O", 0.2168, 0.9259, 0.7755], ["Al", 0.3282, 0.5048, 0.6395], ["O", 0.1456, 0.6764, 0.8033], ["O", 0.7589, 0.444, 0.7813], ["Al", 0.9897, 0.3283, 0.8418], ["N", 0.6589, 0.3625, 0.6226], ["O", 0.1912, 0.9543, 0.9127], ["Al", 0.0327, 0.5196, 0.9015], ["N", 0.1427, 0.8229, 0.6222], ["Al", 0.2577, 0.009, 0.8736], ["N", 0.315, 0.1462, 0.9614], ["Al", 0.6616, 0.9828, 0.7009], ["Al", 0.8476, 0.4664, 0.851], ["N", 0.6798, 0.8529, 0.6269], ["Al", 0.4841, 0.7678, 0.7734], ["Sr", 0.3803, 0.5221, 0.8331], ["O", 0.0922, 0.9331, 0.8591], ["O", 0.4535, 0.2862, 0.9196], ["O", 0.5011, 0.0347, 0.9596], ["O", 0.9886, 0.5909, 0.7152], ["Al", 0.3688, 0.2798, 0.7516], ["O", 0.2661, 0.8573, 0.7173], ["Al", 0.5747, 0.3838, 0.7038], ["Al", 0.9988, 0.8432, 0.6281], ["Sr", 0.6591, 0.6456, 0.6621], ["O", 0.071, 0.5166, 0.966], ["N", 0.5119, 0.8165, 0.6834], ["Al", 0.1606, 0.1807, 0.6379], ["Al", 0.3898, 0.8881, 0.6902], ["O", 0.4351, 0.7253, 0.8626], ["Al", 0.3422, 0.3196, 0.9459], ["O", 0.1806, 0.8188, 0.9625], ["N", 0.366, 0.5088, 0.6765], ["Al", 0.2755, 0.8012, 0.637], ["N", 0.2104, 0.6503, 0.9146], ["Al", 0.1729, 0.9729, 0.9482], ["O", 0.5281, 0.0509, 0.6982], ["Al", 0.4275, 0.8733, 0.8491], ["Al", 0.2922, 0.8436, 0.7977], ["Al", 0.4165, 0.6449, 0.7023], ["O", 0.8753, 0.1856, 0.862], ["O", 0.6377, 0.5616, 0.7084], ["O", 0.8307, 0.7929, 0.9122], ["O", 0.26, 0.1979, 0.7825], ["Al", 0.7453, 0.7643, 0.7939], ["O", 0.9364, 0.3686, 0.6737], ["Al", 0.7175, 0.1812, 0.8719], ["Al", 0.8297, 0.0151, 0.6398], ["O", 0.8654, 0.2126, 0.9624], ["Al", 0.13, 0.5136, 0.7955], ["O", 0.6878, 0.1404, 0.9082], ["O", 0.2384, 0.7522, 0.6722], ["O", 0.0065, 0.4692, 0.8669], ["O", 0.3215, 0.1983, 0.6225], ["Al", 0.5244, 0.8352, 0.643], ["N", 0.5018, 0.5005, 0.9572], ["O", 0.3664, 0.684, 0.9652], ["O", 0.4004, 0.8617, 0.7644], ["N", 0.6754, 0.3196, 0.8628], ["O", 0.9642, 0.4784, 0.6215], ["Al", 0.3329, 0.9564, 0.748], ["O", 0.9434, 0.37, 0.9219], ["N", 0.4774, 0.5008, 0.6234], ["Al", 0.7834, 0.0515, 0.7669], ["O", 0.4925, 0.338, 0.6692], ["O", 0.7857, 0.0396, 0.6737], ["N", 0.4593, 0.9518, 0.6312], ["Al", 0.55, 0.357, 0.8847], ["Al", 0.5161, 0.1753, 0.8401], ["O", 0.2387, 0.5846, 0.7189], ["O", 0.2221, 0.3506, 0.7508], ["O", 0.3149, 0.5937, 0.7827], ["Al", 0.7682, 0.2498, 0.9363], ["Al", 0.8276, 0.5129, 0.6328], ["N", 0.1829, 0.3261, 0.9568], ["O", 0.4407, 0.8335, 0.8131], ["Al", 0.3338, 0.334, 0.6845], ["Sr", 0.9933, 0.2844, 0.7238], ["O", 0.5116, 0.7499, 0.9159], ["Al", 0.4914, 0.3483, 0.6328], ["Al", 0.5097, 0.6774, 0.9477], ["O", 0.8053, 0.6408, 0.9618], ["N", 0.9957, 0.0092, 0.6271], ["Al", 0.9897, 0.3496, 0.6401], ["Al", 0.8368, 0.6544, 0.8948], ["O", 0.3595, 0.0091, 0.8196], ["Al", 0.1267, 0.2496, 0.7838], ["N", 0.6996, 0.3271, 0.7091]]}, "definitions": "The barrier for holes is the channel's valence edge less the insulator's, and that for electrons is the insulator's conduction edge less the channel's. By our own rule, the glass's valence edge passes over one filled level for every 20 anions, which in oxides usually puts it 0.2 to 0.7 eV under the highest, and with nitrogen can put it further. Its conduction edge passes over up to as many empty levels that are spread over fewer than ten atoms.", "run_times": ["r²SCAN and HSE06 on the channel's crystal (4 atoms): 11 s on 16 vCPUs (Intel Xeon).", "melt, quench and vibrations of the glass with PET-MAD, 6 runs (131 atoms): 1,914 to 2,670 s each on 4 vCPUs (AMD EPYC).", "r²SCAN relaxation of the glass in the DFT code, 6 runs (131 atoms): 128 to 364 s each on 16 vCPUs (Intel Xeon).", "levels of the glass in the DFT code, once with HSE06 and twice with dielectric-dependent PBE0, 6 runs (131 atoms): 288 to 457 s each on 16 vCPUs (Intel Xeon).", "melt and quench of the insulator on the channel with PET-MAD, 10 runs (309 atoms): 590 to 2,014 s each on 16 vCPUs (AMD EPYC, Intel Xeon).", "r²SCAN relaxation of the stack in the DFT code, 10 runs (399 atoms): 454 to 1,066 s each on 16 vCPUs (Intel Xeon)."]}